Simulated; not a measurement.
{"formula": "Ag5Au7", "space_group": "C2/m", "property": "optical response and colour of a metal", "method": {"name": "r²SCAN", "program": "dft", "known_error": "In our tests on 21 metals, its reflectance near 633 nm missed the measured one by 4 percentage points in the median, but by 19 to 28 in copper, TiN and AuAl₂, and in an earlier test by 38 in VN."}, "notes": ["The spectrum is that of independent particles, without local fields or spin–orbit coupling. The free electrons' damping isn't calculated, but taken as 0.1 eV. The transitions between bands are smeared by 0.1 eV, and their lifetimes, which would smooth peaks and dips, are left out.", "A reflectance is a flat surface's at normal incidence, and the colour is that of its mirror reflection in daylight. They and ε are means over polarisations. The film is free-standing and has that mean ε, and the sunlight is AM1.5G. The sphere is far smaller than the wavelength, and a value for a range is a mean over photon energy.", "r²SCAN puts the filled d bands of Ag and Au too high, so any transitions from them begin too low, in a true metal by some tenths of an eV.", "The lowest plasmon is taken as the first energy at which ε₁ rises through zero with an ε₂ under 2, or under 5 if that zero is sharp."], "values": {"unscreened_plasma_energy_of_free_electrons_eV": 7.38, "least_unscreened_plasma_energy_over_polarisations_eV": 7.09, "polarisation_of_plasmon_and_onset": "in the direction in which the crystal conducts best", "lowest_plasmon_eV": null, "interband_onset_eV": null, "reflectance_percent": {"450 nm": 39, "550 nm": 86, "633 nm": 93, "650 nm": 93}, "permittivity_at_633_nm": {"ε1": -15, "ε2": 2.3}, "interband_ε2": {"0.5 eV": 101, "0.75 eV": 28, "1 eV": 11, "1.25 eV": 5.7, "1.5 eV": 3.3, "2 eV": 1.5, "3 eV": 6.3, "5 eV": 4.4}, "plasmonic_quality_−ε1/ε2_at_633_nm": 6.4, "colour_CIELAB": {"L*": 93, "a*": -4, "b*": 38, "C*": 38}, "sunlight_absorbed_by_an_opaque_piece_percent": 17, "daylight_through_a_10_nm_film_percent": 63, "width_of_hyperbolic_range_eV": 0.0, "absorption_of_a_small_sphere_in_water_um2_per_um3": {"400 to 700 nm": 37, "700 to 1350 nm": 0.81}, "mean_interband_ε2_from_800_to_2500_nm": 21}, "structure": {"cell": {"a": 12.418, "b": 4.132, "c": 9.113, "beta": 116.69}, "sites": [["Ag", "2a", 0, 0, 0], ["Ag", "4i", 0.1673, 0, 0.5006], ["Ag", "4i", 0.2497, 0, 0.2493], ["Au", "2d", 0, 0.5, 0.5], ["Au", "4i", 0.0838, 0, 0.7501], ["Au", "4i", 0.334, 0, 0.9983], ["Au", "4i", 0.4156, 0, 0.7477]], "relaxed_in": "r²SCAN", "starting_structure": "a calculated one from the Alexandria database"}, "ground_state": {"method": "r²SCAN", "program": "dft", "energy_above_hull_meV_per_atom": 7, "magnetic_order": "none"}, "notes_on_the_results": {"notes": ["The free electrons' plasma energy is 7.38 eV (7.9 at 8° from c, 7.2 along b and 7.1 nearly perpendicular to the bc plane). The plasmon is given for light polarised in the direction in which the crystal conducts best. That polarisation's ε₁ first rises through zero at 5.80 eV, but with an ε₂ of 3.5 that is too damped to count as a plasmon. With such a loss a zero counts only if its width is under a fifth of its energy, and this one's width is more than that energy. That polarisation has no plasmon up to 22 eV.", "Up to 8 eV, the mean ε₂ of the transitions between bands has a local peak of 6.9 at 3.2 eV. For light polarised in the direction in which the crystal conducts best, the ε₂ of the transitions between bands is already over 1 at 0.3 eV, the lowest energy that is looked at, so no onset is given.", "Between 0.5 and 5 eV, a small sphere of it in water absorbs with its most prominent peak at 2.46 eV, where its cross-section for each volume is 94 μm² per μm³ and ε is −4.0 + 2.5i. The sphere's plasmon needs ε₁ near −3.5 and a small ε₂.", "From 5.78 eV to 5.87 eV, ε₁ is negative for one polarisation and positive for another. But to count as hyperbolic it has to be larger in size than ε₂ in both, and no such range is 0.05 eV wide. Within that stretch it comes nearest at 5.84 eV, where ε is −0.05 + 3.4i at 47° from a and 0.05 + 3.5i at 21° from c."]}, "run_times": {"this_property": ["r²SCAN single point with independent-particle optics (12 atoms, 288 k-points, 179 bands, k·p interpolation between the k-points): 1.8 min on 16 vCPUs (Intel Xeon)."]}}